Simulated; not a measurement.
{"formula": "KSn2Br5", "space_group": "I4/mcm", "property": "surface energy and band edges", "of": {"face": "(0 0 1)", "termination": "half a plane of Sn2Br, with 2 Br at 2.00 Å beneath it as cut"}, "method": {"name": "r²SCAN+rVV10 on a slab, with HSE06 for the band edges that are marked so", "program": "dft", "known_error": "In our tests on ten faces, ionisation energies were on average 0.4 eV off in HSE06 and 0.8 in r²SCAN, and up to 1.1 and 1.7 too low (MgO), and seven faces' affinities 0.3 and 0.4 eV off on average, and up to 0.9 and 1.2; the surface energy is untested."}, "notes": ["The cut leaves half of one plane on each side, and a face that ends in a whole plane can have very different values.", "The cut breaks 11.7 Sn–Br (2.77 to 3.06 Å) and 2.9 K–Br (3.59 Å) bonds per nm², besides 11.7 Sn–Br (3.43 Å) contacts, for the two new faces together.", "The slab is bare and stoichiometric. A learned potential (PET-OMat) chose its cut and starting positions, from which r²SCAN+rVV10 relaxed it, with its middle held. A reconstruction may have been missed.", "The values leave out spin–orbit coupling.", "The remaining notes are on the crystal's structure and ground state.", "The gap of a halide in r²SCAN+rVV10 is typically 25 to 35% too narrow, by our tests."], "structure": {"cell": {"a": 8.284, "c": 14.345}, "sites": [["K", "4a", 0, 0, 0.25], ["Sn", "8h", 0.1746, 0.6746, 0], ["Br", "4c", 0, 0, 0], ["Br", "16l", 0.162, 0.662, 0.3609]], "relaxed_in": "r²SCAN+rVV10", "starting_structure": "a calculated one from the Materials Project", "slab": {"atoms": 48, "thickness_A": 21.5, "surface_cell": {"a": 8.28, "b": 8.28, "gamma": 90.0}}}, "values": {"surface_energy_J_per_m2": 0.29, "ionisation_energy_eV": 6.08, "electron_affinity_eV": 3.58, "ionisation_energy_hse06_eV": 6.34, "electron_affinity_hse06_eV": 3.37, "gap_at_face_eV": 2.5, "tensile_surface_stress_averaged_over_directions_N_per_m": 0.4, "outer_atoms_move_out_from_slab_middle_A": {"Sn": -0.21, "Br": 0.76}}, "ground_state": {"method": "r²SCAN+rVV10", "program": "dft", "energy_above_hull_meV_per_atom": 0, "magnetic_order": "none"}, "notes_on_the_results": {"notes": ["Another cut of this face gives 0.23 J/m²."]}, "run_times": {"this_property": ["The learned potential PET-OMat, first guess at the structure, which DFT may not use (16 atoms): 9 s on 4 vCPUs (Intel Xeon).", "The learned potential PET-OMat, screening and relaxations of candidate slabs, 3 runs (at most 128 atoms): from 80 s (1 face) to 8.7 min (13 faces) on 16 vCPUs (Intel Xeon), summing to 11 min.", "r²SCAN+rVV10 relaxation in a fixed cell, 7 runs (cell with vacuum): from 23 s (48 atoms, 4 k-points, 4 steps) to 98 s (96 atoms, 2 k-points, 7 steps) on 16 vCPUs (Intel Xeon), summing to 6.6 min.", "r²SCAN+rVV10 single point, 11 runs: from 18 s (48 atoms, 9 k-points, cell with vacuum) to 80 s (96 atoms, 6 k-points, cell with vacuum) on 16 vCPUs (Intel Xeon), summing to 6.9 min.", "r²SCAN+rVV10 single point, 4 runs: from 13 s (16 atoms, 36 k-points) to 43 s (32 atoms, 4 k-points, cell with vacuum) on 4 vCPUs (Intel Xeon), summing to 1.9 min.", "r²SCAN+rVV10 single point with band energies, 4 runs (cell with vacuum): from 47 s (48 atoms, 9 k-points, bands at 11 k-points) to 4.0 min (96 atoms, 6 k-points, bands at 14 k-points) on 16 vCPUs (Intel Xeon), summing to 8.1 min.", "r²SCAN+rVV10 single point with band energies, 2 runs (16 atoms, bands at 1 k-point): 11 s (16 k-points) and 12 s (3×3×3 k-mesh) on 4 vCPUs (Intel Xeon).", "HSE06 single point with band energies (16 atoms, 3×3×3 k-mesh, bands at 2 k-points): 40 s on 16 vCPUs (Intel Xeon).", "HSE06 single point, 4 runs (cell with vacuum): from 63 s (32 atoms, 4 k-points) to 3.0 min (64 atoms, 2 k-points) on 16 vCPUs (Intel Xeon), summing to 7.8 min.", "r²SCAN+rVV10 relaxation in a fixed cell (64 atoms, 4 k-points, cell with vacuum, 7 steps): 5 s on one H100 GPU.", "Together these used 11 vCPU-hours and 5 s of an H100.", "These runs were for 4 cuts of its faces together."]}}